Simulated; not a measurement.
{"material": "amorphous Sb₁₁Te₈₉", "family": "selector and phase-change alloys", "design": {"base": "Te", "second": "Sb", "second_percent": 11, "third": null, "third_percent": 0, "fourth": null, "fourth_percent": 0}, "nominal_atomic_percent": {"Sb": 11.0, "Te": 89.0}, "method": "One cell of this glass, which learned potentials quenched from the melt and DFT then relaxed. One cell's values scatter about the glass's. The melts were cooled under a load, which was chosen to bring six trial glasses near their measured densities. So fast a quench leaves more disorder than a real glass has, and the composition may really crystallise or unmix. VASP then calculated the cells in r²SCAN+rVV10 at one k-point, without spin. A cell counts as relaxed if no force is over 0.15 eV/Å. A learned potential proposes how the ions follow a strain or a field, and directions in which it slides are pinned. That can leave one cell's modulus a fifth too high. The moduli are Voigt's averages, an upper bound. Neighbours are counted within 0.4 Å of the sum of their covalent radii but not across four-membered rings, and their means are over the atoms. The mean bond length averages each kind of bond's median. The formation energy is from the elements' crystals and molecules, whose runs had their own cutoff and k-meshes, with no correction. The electrons' responses are plain r²SCAN's. The spectrum is of independent electrons on a finer mesh, with the empty bands raised by HSE06's shift. Tauc's line is fitted where α is 100,000 to 400,000 per cm. The index is at 1550 nm, from that spectrum alone. The index leaves out the defects' absorption, below the Tauc gap or under 0.25 eV in r²SCAN. A nearly gapless cell's index can be a fifth from the others'.", "check_against_measurements": {"summary": "Against measurements on chalcogenide films and glasses, this method's mean error, and its root-mean-square error in a change, were: density 3% low and 4% (32 cases, and 1 with no value); Young's modulus 14% low and 20% (32 cases); index 7% high and 11% (18 cases); dielectric constant κ 4% high and 24% (8 cases, and 2 with no value); Tauc gap 22% low and 29% (27 cases). Over amorphous materials of all sorts, they were 1% high and 2% for 50 bond lengths, and 1% high and 13% for 53 coordination numbers. Between like materials the Tauc gap did no better than predicting no change. There were too few cases to judge dielectric constant κ. No formation energy or thermal conductivity was compared.", "properties": {"density": {"bar": "met", "least_change_taken_as_resolved": "10%"}, "Young's modulus": {"bar": "missed, with an error in a change of 20%, against a bar of 13% and 44% for predicting no change", "least_change_taken_as_resolved": "22%"}, "refractive index": {"bar": "missed, with an error in a change of 11%, against a bar of 3.5% and 22% for predicting no change", "least_change_taken_as_resolved": "13%"}, "mean bond length": {"bar": "missed, with an error in a change of 2.7% among films, against a bar of 2% and 22% for predicting no change", "least_change_taken_as_resolved": "4%"}, "mean coordination number": {"bar": "missed, with an error in a change of 13% (15% among films), against a bar of 10% and 69% for predicting no change", "least_change_taken_as_resolved": "17%"}}, "failed": {"Tauc gap, between like materials": "an error in a change of 29%, against a bar of 9% and 24% for predicting no change"}}, "atoms_in_the_cell": {"Sb": 10, "Te": 87}, "density_g_per_cm3": 5.883, "mean_coordination": 2.33, "mean_bond_length_angstrom": 2.864, "formation_energy_ev_per_atom": 0.098, "failures": ["It gave no elastic constants. The learned potential, which proposes the ions' moves, kept sliding into other minima."], "structure_from_the_learned_potential": {"cubic_cell_side_angstrom": 14.956, "positions_angstrom": {"Sb": [[9.808, 7.104, 0.773], [13.337, 10.778, 9.939], [8.49, 14.611, 14.148], [12.386, 0.547, 5.996], [6.009, 14.83, 6.921], [6.261, 0.401, 2.561], [2.794, 1.627, 4.441], [2.144, 13.966, 14.424], [12.049, 5.418, 12.543], [9.201, 2.335, 4.433]], "Te": [[10.337, 1.566, 12.793], [0.49, 3.639, 1.381], [5.491, 12.603, 8.95], [3.404, 14.576, 2.416], [4.463, 3.759, 11.846], [11.477, 6.995, 10.244], [5.199, 1.77, 8.965], [14.041, 11.445, 13.431], [0.562, 6.359, 14.369], [5.986, 2.123, 4.842], [8.189, 1.777, 11.039], [8.695, 5.121, 3.108], [12.883, 3.034, 0.018], [8.628, 10.843, 14.59], [8.989, 1.756, 1.649], [1.171, 5.218, 4.944], [1.263, 1.716, 10.408], [2.984, 4.3, 2.849], [1.227, 10.26, 4.423], [5.256, 5.755, 6.792], [2.164, 14.533, 6.442], [9.472, 4.851, 13.602], [6.122, 9.931, 11.17], [4.594, 2.338, 0.929], [3.394, 7.653, 1.683], [6.116, 8.899, 4.343], [8.002, 4.639, 10.822], [7.042, 8.571, 0.155], [14.314, 9.057, 11.971], [3.24, 14.566, 10.01], [3.753, 7.766, 5.311], [8.086, 13.383, 11.498], [11.026, 2.245, 8.981], [8.047, 10.526, 6.83], [2.153, 9.137, 9.525], [13.976, 13.463, 4.83], [8.558, 6.562, 5.502], [12.903, 4.523, 6.026], [3.999, 12.532, 4.894], [4.885, 13.681, 12.589], [0.992, 12.949, 11.958], [10.457, 11.739, 7.584], [2.492, 11.157, 0.141], [8.397, 8.22, 8.416], [10.689, 12.381, 11.448], [13.227, 13.583, 8.228], [13.904, 8.535, 4.477], [12.11, 11.882, 3.485], [0.145, 1.548, 3.254], [5.683, 7.654, 8.881], [0.38, 5.656, 11.647], [3.269, 7.285, 13.763], [6.003, 6.066, 2.42], [8.726, 14.826, 7.797], [7.176, 3.772, 8.139], [12.25, 14.566, 10.684], [11.134, 9.045, 14.027], [10.915, 13.063, 14.524], [10.382, 4.342, 7.265], [2.222, 2.434, 12.922], [4.141, 10.945, 7.198], [6.185, 1.5, 13.165], [1.091, 7.672, 7.38], [10.9, 14.184, 2.267], [9.754, 8.686, 11.623], [6.136, 4.602, 0.092], [14.075, 1.032, 13.509], [6.178, 7.532, 12.676], [6.86, 12.84, 4.425], [9.673, 14.408, 5.119], [4.597, 10.169, 2.304], [13.822, 8.218, 1.678], [0.787, 11.409, 8.607], [0.357, 11.293, 1.996], [12.27, 5.931, 1.8], [12.048, 9.443, 7.765], [10.746, 8.196, 4.824], [14.236, 5.846, 8.555], [9.67, 9.497, 2.646], [3.038, 6.077, 10.83], [3.589, 11.058, 11.899], [12.055, 2.656, 3.861], [6.306, 12.721, 0.164], [14.442, 14.132, 0.612], [12.962, 3.441, 10.629], [2.212, 3.607, 6.912], [0.185, 1.562, 7.263]]}}, "structure_relaxed_by_dft": {"cubic_cell_side_angstrom": 15.15, "positions_angstrom": {"Sb": [[10.046, 7.464, 0.744], [13.983, 11.19, 9.896], [8.666, 14.604, 14.229], [12.58, 0.452, 6.105], [6.11, 14.908, 7.083], [6.464, 0.32, 2.54], [2.979, 1.421, 4.182], [2.195, 14.225, 14.463], [12.105, 5.658, 12.624], [9.391, 2.596, 4.527]], "Te": [[10.453, 1.428, 12.922], [0.138, 3.631, 1.386], [5.638, 12.799, 9.119], [3.5, 14.413, 2.413], [4.336, 3.872, 12.138], [11.819, 7.239, 10.261], [5.157, 1.581, 9.175], [14.01, 11.577, 13.496], [0.431, 6.591, 14.691], [5.855, 1.995, 4.784], [8.204, 1.697, 11.217], [8.845, 5.336, 3.19], [12.737, 3.111, 0.236], [8.282, 10.74, 14.726], [8.97, 1.81, 1.823], [1.563, 5.647, 5.273], [1.284, 1.483, 10.688], [2.76, 4.729, 2.877], [1.392, 10.473, 4.356], [5.747, 5.626, 6.876], [2.343, 14.916, 6.436], [9.506, 5.08, 13.574], [6.178, 9.995, 11.269], [4.56, 2.061, 0.867], [3.13, 7.792, 2.466], [6.568, 9.019, 4.022], [8.121, 4.544, 11.036], [6.813, 8.307, 15.108], [14.972, 9.47, 11.956], [3.339, 14.62, 10.116], [4.303, 8.127, 5.393], [8.321, 13.285, 11.688], [10.889, 2.134, 8.929], [8.295, 10.818, 7.094], [2.051, 8.892, 9.102], [14.213, 13.596, 4.824], [8.897, 6.951, 5.539], [12.892, 4.573, 6.214], [4.395, 12.578, 4.984], [4.906, 13.789, 12.751], [0.291, 13.725, 12.297], [10.67, 11.929, 8.0], [2.502, 11.386, 15.009], [8.625, 8.442, 8.608], [11.019, 12.409, 11.703], [13.386, 13.972, 8.33], [14.205, 8.913, 4.535], [12.354, 12.074, 3.409], [15.097, 1.196, 2.838], [5.985, 7.559, 8.921], [0.439, 5.863, 11.771], [2.997, 7.597, 14.77], [5.884, 5.452, 2.885], [8.876, 14.988, 7.903], [7.233, 3.577, 8.185], [12.1, 14.97, 10.729], [11.871, 8.645, 13.984], [10.904, 12.845, 14.727], [10.33, 4.405, 7.34], [2.081, 2.615, 13.087], [4.668, 10.912, 7.206], [6.201, 1.394, 13.445], [0.083, 7.603, 7.647], [10.985, 14.285, 2.298], [10.143, 9.111, 11.843], [5.642, 4.641, 0.274], [13.777, 1.088, 13.816], [6.379, 7.511, 12.49], [7.16, 13.054, 4.456], [9.963, 14.67, 5.182], [4.83, 10.15, 2.159], [14.117, 8.443, 1.71], [1.225, 11.446, 8.452], [0.512, 11.493, 1.899], [12.34, 6.315, 2.1], [12.552, 9.767, 7.809], [10.838, 8.84, 4.834], [14.058, 5.345, 9.144], [9.687, 9.831, 2.469], [3.061, 6.342, 11.259], [3.735, 11.072, 12.006], [12.107, 3.085, 3.892], [6.348, 12.703, 0.163], [14.702, 14.49, 0.761], [12.724, 3.311, 10.879], [2.596, 3.834, 7.083], [0.533, 1.872, 7.011]]}}, "run_times": ["melt and quench on a learned NEP in LAMMPS, and an anneal on PET-MAD-S 1.6, 6 runs (97 to 104 atoms): 1,026 to 1,407 s each on 4 vCPUs (AMD EPYC).", "r²SCAN+rVV10 relaxation in VASP, 5 runs (97 to 104 atoms): 1,173 to 2,431 s each on 16 vCPUs (AMD EPYC, Intel Xeon).", "a step, with no result, 4 runs: 77 to 117 s each on 16 vCPUs (AMD EPYC, Intel Xeon).", "r²SCAN+rVV10 elastic constants in VASP, 4 runs (97 to 104 atoms): 1,404 to 2,078 s each on 16 vCPUs (AMD EPYC, Intel Xeon).", "HSE06 levels in VASP, 4 runs (97 to 104 atoms): 179 to 260 s each on 16 vCPUs (AMD EPYC, Intel Xeon).", "r²SCAN optical spectrum in VASP, 4 runs (97 to 104 atoms): 514 to 891 s each on 16 vCPUs (AMD EPYC, Intel Xeon).", "r²SCAN+rVV10 elastic constants in VASP, with no result: 437 s on 16 vCPUs (AMD EPYC)."]}